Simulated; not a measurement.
{"formula": "GdSc3(BO3)4", "space_group": "R32", "property": "relaxed structure and formation energy", "method": {"name": "r²SCAN", "program": "dft", "known_error": "On oxides and halides in our tests, it missed measured formation enthalpies by 0.07 eV per atom and volumes by 1% on average. Its competing phases and elements may have used any of our builds. Put on one zero, their energies agreed within 0.13 meV per atom in nine of ten, but about one magnetic run in fifty ended in another state."}, "notes": ["A learned potential took the relaxation's first steps, and DFT finished it. No distortion of lower symmetry was looked for, except any that an order of spins or orbitals brings, so the crystal may be unstable against one.", "The hull is built from a list of measured and predicted phases of these elements, in the same method. Most of those were relaxed by a learned potential and then loosely by DFT, which in a few left the potential's cell as it was.", "In our tests the cohesive energies of 22 transition metals missed by 0.4 eV per atom on average, and a compound carries its elements' errors in proportion.", "A label such as B1 counts that element's sites, in the structure's order.", "The gap in r²SCAN is typically 20 to 30% too narrow, by our tests.", "r²SCAN can choose the wrong magnetic order, or give one to a crystal that really has none."], "caution": "Some of these results are doubtful; see the notes after them.", "values": {"formation_energy_eV_per_atom": -3.274, "energy_above_hull_meV_per_atom": 8, "cohesive_energy_eV_per_atom": 7.02, "band_gap_eV": 3.97, "gap_is_direct": true, "least_direct_gap_eV": 3.97, "density_g_per_cm3": 4.03, "volume_Å3_per_atom": 10.87, "magnetic_order": "ferromagnetic", "kind_of_order_is_decided_in_this_method": false, "net_moment_μB_per_formula_unit": 7.0, "dimensions_of_bonding": 3, "is_polar": false, "nearest_neighbours_Å": {"B–O": 1.37, "Sc–O": 2.08, "Gd–O": 2.4}, "neighbours": {"Gd": "6 O at 2.40 Å [distorted GdO₆ trigonal prism]", "Sc": "6 O (2 at 2.08, 2 at 2.11 and 2 at 2.12 Å) [ScO₆ octahedron, angles 76 to 103°]", "B1 and B2": "3 O at 1.37 to 1.38 Å", "O1 and O2": "1 B at 1.37 Å and 2 Sc at 2.11 to 2.12 Å", "O3": "1 B at 1.38 Å, 1 Sc at 2.08 Å (B–O–Sc 129°) and 1 Gd at 2.40 Å"}, "shortest_distances_of_other_pairs_Å": {"Sc–Sc": 3.33, "Gd–Sc": 3.88}, "lowest_mixture_of_other_formulas": [{"formula": "ScBO3", "space_group": "R-3c", "share_of_atoms": 0.75, "formation_energy_eV_per_atom": -3.273, "structure_is_from": "the Materials Project"}, {"formula": "GdBO3", "space_group": "C2/c", "share_of_atoms": 0.25, "formation_energy_eV_per_atom": -3.31, "structure_is_from": "the Materials Project"}], "energy_above_that_mixture_meV_per_atom": 8}, "structure": {"cell": {"a": 9.769, "c": 7.892}, "sites": [["Gd", "3a", 0, 0, 0], ["Sc", "9d", 0.546, 0, 0], ["B", "3b", 0, 0, 0.5], ["B", "9e", 0.4532, 0, 0.5], ["O", "9e", 0.5935, 0, 0.5], ["O", "9e", 0.8595, 0, 0.5], ["O", "18f", 0.0176, 0.2074, 0.1772]], "relaxed_in": "r²SCAN", "before_relaxation": {"source": "a guess, made by putting other elements into another crystal's structure, and relaxing or resizing it with learned potentials", "space_group": "R32", "cell": {"a": 9.784, "c": 7.914}, "sites": [["Gd", "3a", 0, 0, 0], ["Sc", "9d", 0.545, 0, 0], ["B", "3b", 0, 0, 0.5], ["B", "9e", 0.4545, 0, 0.5], ["O", "9e", 0.5946, 0, 0.5], ["O", "9e", 0.8597, 0, 0.5], ["O", "18f", 0.0163, 0.2061, 0.1773]]}}, "notes_on_the_results": {"notes": ["The lowest orders that were compared lie within 1 meV per magnetic atom of each other, so in this method the crystal would order only below about 10 K, if at all, unless other pairs of spins couple more strongly.", "Through its 6 O, Gd shares corners with 6 Sc and 6 B. Through its 6 O, Sc shares edges with 2 Sc, and corners with 2 Gd and 6 B. Through its 3 O, B1 shares corners with 6 Sc. Through its 3 O, B2 shares corners with 2 Gd and 4 Sc.", "The formation energy is relative to ferromagnetic hcp Gd, hcp Sc (ferromagnetic in r²SCAN, unlike the real metal; the moments lower that metal by about 40 meV per Sc atom), α-rhombohedral B and O₂ molecules.", "Learned potentials relaxed some other structures of this formula and put them higher, and DFT didn't calculate them, so one may still be lower. The nearest is in space group P-1, and is estimated to lie about 10 meV per atom higher.", "The relaxed crystal is itself among the listed phases, one built by analogy with a form of CeSc₃B₄O₁₂.", "The magnetic order is undecided, since the lowest states are too close to rank with confidence.", "The band gap is direct, at Γ. Both edges of the gap belong to the minority spin."]}, "run_times": {"relaxation_and_ground_state": ["The learned potential PET-OMat, first guess at the structure, which DFT may not use (20 atoms): 7 s on 4 vCPUs (AMD EPYC).", "r²SCAN single point, 4 runs (spin-polarised): from 26 s (20 atoms, 54 k-points, light settings) to 53 s (40 atoms, 3×3×3 k-mesh, light settings) on 4 vCPUs (Intel Xeon), summing to 2.6 min.", "r²SCAN single point, 5 runs (spin-polarised): from 22 s (20 atoms, 6×6×6 k-mesh) to 72 s (40 atoms, 108 k-points) on 16 vCPUs (Intel Xeon), summing to 3.0 min.", "r²SCAN relaxation (20 atoms, 54 k-points, spin-polarised, 6 steps): 17 s on 16 vCPUs (Intel Xeon).", "r²SCAN single point with band energies, 2 runs (20 atoms, 6×6×6 k-mesh, spin-polarised): 27 s (bands at 3 k-points) and 28 s (bands at 57 k-points) on 16 vCPUs (Intel Xeon).", "Together these used 78 vCPU-minutes."]}}